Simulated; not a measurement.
{"formula": "SrHAsO4·H2O", "space_group": "Pbca", "property": "relaxed structure and formation energy", "method": {"name": "r²SCAN", "program": "dft", "known_error": "On oxides and halides in our tests, it missed measured formation enthalpies by 0.07 eV per atom and volumes by 1% on average. Its competing phases and elements may have used any of our builds. Put on one zero, their energies agreed within 0.13 meV per atom in nine of ten, but about one magnetic run in fifty ended in another state."}, "notes": ["The hull is built from a list of measured and predicted phases of these elements, in the same method. Most of those were relaxed by a learned potential and then loosely by DFT, which in a few left the potential's cell as it was.", "The formation energy leaves out zero-point energy, which matters with so much hydrogen.", "A label such as H1 counts that element's sites, in the structure's order.", "Our list of phases has no other structure of this formula, so none was compared.", "The gap in r²SCAN is typically 20 to 30% too narrow, by our tests."], "structure": {"cell": {"a": 7.465, "b": 8.442, "c": 14.212}, "sites": [["Sr", "8c", 0.1356, 0.1779, 0.0832], ["H", "8c", 0.055, 0.6681, 0.6223], ["H", "8c", 0.1025, 0.6021, 0.7222], ["H", "8c", 0.2271, 0.7523, 0.3052], ["As", "8c", 0.1443, 0.0532, 0.3872], ["O", "8c", 0.0136, 0.6591, 0.0566], ["O", "8c", 0.0749, 0.6198, 0.8421], ["O", "8c", 0.1386, 0.5982, 0.6556], ["O", "8c", 0.1716, 0.5417, 0.4535], ["O", "8c", 0.1975, 0.1612, 0.2847]], "relaxed_in": "r²SCAN", "before_relaxation": {"source": "a measured one from the Crystallography Open Database", "space_group": "Pbca", "cell": {"a": 7.436, "b": 8.481, "c": 14.348}, "sites": [["Sr", "8c", 0.1382, 0.1819, 0.0814], ["H", "8c", 0.06, 0.633, 0.616], ["H", "8c", 0.103, 0.609, 0.713], ["H", "8c", 0.235, 0.716, 0.306], ["As", "8c", 0.145, 0.054, 0.3875], ["O", "8c", 0.0136, 0.6592, 0.0578], ["O", "8c", 0.0758, 0.6181, 0.8436], ["O", "8c", 0.1382, 0.594, 0.6561], ["O", "8c", 0.1723, 0.5424, 0.4543], ["O", "8c", 0.2011, 0.1591, 0.2872]]}}, "values": {"formation_energy_eV_per_atom": -1.734, "energy_above_hull_meV_per_atom": 0, "cohesive_energy_eV_per_atom": 4.32, "band_gap_eV": 4.94, "gap_is_direct": true, "least_direct_gap_eV": 4.94, "density_g_per_cm3": 3.64, "volume_Å3_per_atom": 11.2, "magnetic_order": "none", "dimensions_of_bonding": 3, "is_polar": false, "nearest_neighbours_Å": {"H–O": 0.98, "As–O": 1.67, "Sr–O": 2.55}, "neighbours": {"Sr": "8 O at 2.55 to 2.90 Å [1 more O at 3.33 Å]", "H1": "1 O at 0.98 Å, facing 1 O at 1.76 Å (O–H···O 150°)", "H2 and H3": "1 O at 0.98 to 1.00 Å, facing 1 O at 1.65 to 1.72 Å (O–H···O 170°)", "As": "4 O (1 at 1.67, 2 at 1.68 and 1 at 1.76 Å) [AsO₄ tetrahedron, angles 102 to 115°]", "O1 and O4": "1 As at 1.67 to 1.68 Å and 2 Sr at 2.62 to 2.66 Å", "O2": "1 H at 1.65 Å (bonded to another atom), 1 As at 1.68 Å and 1 Sr at 2.55 Å", "O3": "2 H at 0.98 Å (106° apart) and 2 Sr at 2.55 and 2.73 Å (Sr–O–Sr 119°)", "O5": "1 H at 1.00 Å, 1 As at 1.76 Å and 1 Sr at 2.90 Å"}, "lowest_mixture_of_other_formulas": [{"formula": "Sr5HAs5O18", "space_group": "P2_1/c", "share_of_atoms": 0.58, "formation_energy_eV_per_atom": -2.226, "structure_is_from": "the Materials Project"}, {"formula": "H2O", "space_group": "Cmc2_1", "share_of_atoms": 0.42, "formation_energy_eV_per_atom": -1.045, "structure_is_from": "the Materials Project"}], "energy_above_that_mixture_meV_per_atom": -4}, "measured": ["Measured at an unlisted temperature: a = 7.436 Å, b = 8.481 Å and c = 14.348 Å (Jiménez et al., American Mineralogist 89, 601, 2004; COD 9003378). The relaxed volume is 1.0% smaller. In the measured cell, the relaxed fractional coordinates put every atom but H within 0.05 Å of its measured place, and every H within 0.32 Å. A measured place of H is often rough, above all where it was found with X-rays, which hardly see H and put it too near the atom that it is bonded to.", "Measured on SrHAsO4(H2O) (phase not stated): density 3.606 g/cm³ (288 K).", "Measured: volume 11.31 Å³/atom (diffraction)."], "notes_on_the_results": {"notes": ["DFT reaches this structure both by itself and after a learned potential has taken the relaxation's first steps. No distortion of lower symmetry was looked for, except any that an order of spins or orbitals brings, so the crystal may be unstable against one.", "Through its 8 O, Sr shares an edge with 1 Sr, and corners with 4 Sr and 6 As. Through its 4 O, As shares corners with 6 Sr.", "The formation energy is relative to fcc Sr (ferromagnetic in r²SCAN, unlike the real metal; the moments lower that metal by about 8 meV per Sr atom), H₂ molecules, black As (not its usual form) and O₂ molecules.", "The relaxed crystal is itself among the listed phases, one from the Materials Project, and the Materials Project or the COD lists a sample in its space group.", "No moments survive from a start with parallel spins.", "The band gap is direct, at Γ. The valence bands are as high at a point near k = (0, 0.21, 0), to within 0.01 eV. Here k is in the reciprocal axes of the conventional cell."]}, "run_times": {"relaxation_and_ground_state": ["The learned potential PET-MAD, first guess at the structure, which DFT may not use (80 atoms): 18 s on 4 vCPUs (Intel Xeon).", "r²SCAN single point, 3 runs (80 atoms): from 13 s (48 k-points) to 52 s (12 k-points, spin-polarised) on 16 vCPUs, summing to 1.7 min.", "r²SCAN relaxation, 2 runs (80 atoms): 12 s (12 k-points, 6 steps) and 14 s (8 k-points, 8 steps) on 16 vCPUs (AMD EPYC).", "r²SCAN single point with band energies, 3 runs (80 atoms, 12 k-points): from 40 s (bands at 29 k-points) to 61 s (bands at 51 k-points) on 16 vCPUs (Intel Xeon), summing to 2.4 min.", "Together these used 75 vCPU-minutes."]}}